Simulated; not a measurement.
{"formula": "LaNi4Zn", "space_group": "Cmmm", "property": "electric field gradients and quadrupole couplings", "method": {"name": "r²SCAN", "program": "our DFT code", "known_error": "In our tests on 74 crystals, 83 quadrupole couplings of various elements lay typically 10% from the measured ones, and within 25% four times in five, though small ones can be far off."}, "notes": ["The gradients are for atoms at rest. Vzz is the tensor's principal value of largest size. A coupling is the size of eQVzz/h, for the isotope's tabulated quadrupole moment Q (Stone, IAEA, INDC(NDS)-0833, 2021). A site's number counts its element's sites in the structure's order."], "caution": "Some of these results are doubtful; see the notes after them.", "values": {"sites": {"La": {"Vzz_1e21_V_per_m2": 6.71, "asymmetry": 0.12, "Vzz_axis": "along c", "isotope": "139La", "quadrupole_coupling_size_MHz": 33.4, "highest_NQR_line_MHz": 7.15}, "Ni1": {"Vzz_1e21_V_per_m2": -2.22, "asymmetry": 0.95, "isotope": "61Ni", "quadrupole_coupling_size_MHz": 8.71, "highest_NQR_line_MHz": 4.97}, "Ni2": {"Vzz_1e21_V_per_m2": 2.12, "asymmetry": 0.73, "isotope": "61Ni", "quadrupole_coupling_size_MHz": 8.32, "highest_NQR_line_MHz": 4.51}, "Zn": {"Vzz_1e21_V_per_m2": -6.72, "asymmetry": 0.98, "isotope": "67Zn", "quadrupole_coupling_size_MHz": 19.8, "highest_NQR_line_MHz": 5.26}}}, "structure": {"cell": {"a": 5.021, "b": 8.618, "c": 4.017}, "sites": [["La", "2a", 0, 0, 0], ["Ni", "4f", 0.25, 0.25, 0.5], ["Ni", "4i", 0, 0.3231, 0], ["Zn", "2c", 0.5, 0, 0.5]], "relaxed_in": "r²SCAN", "starting_structure": "a guess, made by putting other elements into another crystal's structure, and relaxing or resizing it with learned potentials"}, "ground_state": {"method": "r²SCAN", "program": "our DFT code", "energy_above_hull_meV_per_atom": 0, "magnetic_order": "none"}, "notes_on_the_results": {"notes": ["The gradient at Ni1 and Ni2 is less sure than the known error says. In our repeats of gradients over 0.3 × 10²¹ V/m² that passed our other checks, our DFT code's and VASP's sizes differed by over a quarter at 17 of 48 sites of Ni and 12 of 44 of Ir, against 4% of all others.", "At Ni1, Ni2 and Zn, a coarser mesh of k-points may change the gradient by up to a quarter, or by 0.04 × 10²¹ V/m² where it is small.", "Where the asymmetry is near 1, Vzz's sign and axis say little."]}, "run_times": {"this_property": ["Our DFT code, r²SCAN single point with electric field gradients (6 atoms, 4,608 k-points): 25 s on 16 vCPUs (AMD EPYC).", "Our DFT code, r²SCAN single point with electric field gradients (6 atoms, 2,160 k-points): 43 s on 4 vCPUs (AMD EPYC).", "Together these used 9.5 vCPU-minutes."]}}